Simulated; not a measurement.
{"formula": "TiVO4", "space_group": "Cm", "property": "surface energy and band edges", "of": {"face": "(1 1 0)", "terminations": ["O, with V at 0.70 Å beneath it as cut", "O, with Ti at 0.71 Å beneath it as cut"]}, "method": {"name": "r²SCAN+U (U = 1.4 eV on Ti and 1 eV on V) on a slab", "program": "dft"}, "notes": ["The cut breaks 5.2 Ti–O (1.95 Å) and 5.2 V–O (1.96 Å) bonds per nm², for the two new faces together.", "The slab's two sides differ, so its energy and stress are their means, and any pair of numbers is in the order of the terminations.", "With a U, the d or f electrons at a face may have several states, and no other was sought.", "The slab is bare and stoichiometric. A learned potential (PET-OMat) chose its cut.", "The remaining notes are on the crystal's structure and ground state.", "r²SCAN+U can choose the wrong magnetic order, or give one to a crystal that really has none.", "A U can give moments to a compound with one d electron that really has none, as it does the metal SrVO₃, and VO₂, whose ions really pair."], "caution": "Some of these results are doubtful; see the notes after them.", "values": {"mean_surface_energy_J_per_m2": null, "ionisation_energy_eV": null, "electron_affinity_eV": null}, "structure": {"cell": {"a": 10.226, "b": 3.829, "c": 3.694, "beta": 110.49}, "sites": [["Ti", "2a", 0, 0, 0], ["V", "2a", 0.263, 0, 0.7097], ["O", "2a", 0.0526, 0, 0.5463], ["O", "2a", 0.223, 0, 0.214], ["O", "2a", 0.4612, 0, 0.9515], ["O", "2a", 0.8012, 0, 0.7953]], "relaxed_in": "r²SCAN+U (U = 1.4 eV on Ti and 1 eV on V)", "starting_structure": "a calculated one from the Materials Project", "slab": {"atoms": 36, "thickness_A": 21.3, "surface_cell": {"a": 3.69, "b": 5.46, "gamma": 109.1}}}, "ground_state": {"method": "r²SCAN+U", "program": "dft", "energy_above_hull_meV_per_atom": 28, "magnetic_order": "ferromagnetic"}, "notes_on_the_results": {"notes": ["Those differ slightly, which adds to the error of any difference between the runs, and can by itself fail a check.", "As cut, the slab has an electric field inside, from a polar cut or from charge that passes between its sides, and it wasn't relaxed. Another termination of this face needn't have one. Such a field tilts a slab's levels, and makes its energy depend on its thickness. So its figures are unreliable, and none is given as a value.", "The remaining notes are on the crystal's structure and ground state.", "Another structure of this formula, one from Alexandria in space group C2/m, lies 23 meV per atom below the crystal."], "on_the_method": {"known_error": "None applies, since it gives no value."}}, "run_times": {"this_property": ["The learned potential PET-OMat, first guess at the structure, which DFT may not use (6 atoms): 11 s on 4 vCPUs (AMD EPYC).", "The learned potential PET-OMat, screening and relaxations of candidate slabs, 6 runs (at most 96 atoms): from 35 s (1 face) to 3.5 min (13 faces) on 16 vCPUs, summing to 7.9 min.", "r²SCAN+U single point, 21 runs (spin-polarised): from 11 s (6 atoms, 456 k-points) to 11 min (36 atoms, 225 k-points, cell with vacuum) on 16 vCPUs, summing to 56 min.", "r²SCAN+U single point, 5 runs (6 atoms, spin-polarised): from 22 s (8×8×8 k-mesh) to 32 s (480 k-points) on 4 vCPUs (AMD EPYC), summing to 2.2 min.", "r²SCAN+U single point (36 atoms, 64 k-points, spin-polarised, cell with vacuum): 12 min on 16 vCPUs (AMD EPYC).", "r²SCAN+U single point (36 atoms, 225 k-points, spin-polarised, cell with vacuum): 21 min on 32 vCPUs (AMD EPYC).", "r²SCAN+U relaxation in a fixed cell, 12 runs (spin-polarised): from 23 s (6 atoms, 432 k-points, 6 steps) to 7.9 min (36 atoms, 70 k-points, cell with vacuum, 11 steps) on 16 vCPUs (AMD EPYC), summing to 35 min.", "HSE06 single point with band energies (6 atoms, 108 k-points, bands at 5 k-points, spin-polarised): 19 s on 16 vCPUs (AMD EPYC).", "r²SCAN+U single point with band energies, 2 runs (6 atoms, bands at 1 k-point, spin-polarised): 10 s (108 k-points) and 15 s (256 k-points) on 4 vCPUs (AMD EPYC).", "r²SCAN+U single point with band energies (54 atoms, 24 k-points, bands at 26 k-points, spin-polarised, cell with vacuum): 2.5 min on 16 vCPUs (AMD EPYC).", "HSE06 single point, 2 runs (spin-polarised, cell with vacuum): 26 min (24 atoms, 24 k-points) and 43 min (36 atoms, 10 k-points) on 16 vCPUs (AMD EPYC).", "Together these used 60 vCPU-hours.", "These runs were for 6 cuts of its faces together."]}}